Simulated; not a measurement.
{"series": "Core levels after a step on several surfaces: InMe₃ dissociates at its bond to Me", "what_changes": "the surface", "about": "These values are gathered from the members' own records, and the series may have further members that aren't given here. A pair of members is compared in the methods that have both. The methods disagree on it if two put it in opposite orders, each by more than any stated margin, and it's otherwise too close to tell if one is within that margin. Signs are counted likewise. A percentage is null where the mean size is within the margin. Agreement between methods doesn't show that they're right.", "quantities": [{"quantity": "In 3d5/2 binding energy from the Fermi level, in eV", "methods_and_checks": ["Plane-wave PAW DFT in VASP 6.6.1, as the difference of total energies with and without a core hole, corrected on a surface for the hole's periodic images. Each functional takes the same structure, which r²SCAN+rVV10 in our DFT code relaxed, mostly from a learned potential's proposal. Each element's binding energies are tied to one measured line, so the functionals' agreement on their size shows little, and it's their changes between members that test them. The runs have a frozen core, and on our test molecules r²SCAN's 2p shifts of Al, Si, P and S were on average 6 to 7% larger than all-electron PySCF's, by up to 0.6 eV, and some metals' were off by as large a share or more. A small shift whose initial- and final-state parts nearly cancel can be off by a larger one. A member with unlike atoms of an element gives the sort that its note names. Unless the quantity names an element, that atom can be of another element from one member to the next, as the one that binds comes first. Outside metals each face has its own zero, its vacuum level, so a change of binding energy between faces includes that of their potentials, and spectra wouldn't show it as it stands. Members can differ in their site and coverage, and their own records have the known errors."], "members": [{"member": "Mo(110), with half a layer of O in threefold hollows (2×1)", "note": "3d5/2 of In in C2H6In, bonded to 2 C, and to 2 O of the surface; its sort is unchecked against measurements", "r²SCAN": 445.18, "RPBE": 445.14, "PBEsol": 445.08}, {"member": "Ru(0001), with a quarter layer of O in hcp hollows (2×2)", "note": "3d5/2 of In in C2H6In, bonded to 2 C, and to 3 Ru of the surface; its sort is unchecked against measurements", "r²SCAN": 443.6, "RPBE": 443.62, "PBEsol": 443.58}, {"member": "W(110), with half a layer of O in threefold hollows (2×1)", "note": "3d5/2 of In in C2H6In, bonded to 2 C, and to 3 W of the surface; its sort is unchecked against measurements", "r²SCAN": 444.04, "RPBE": 444.04, "PBEsol": 444.02}, {"member": "bare Co(0001)", "note": "3d5/2 of In in C2H6In, bonded to 2 C, and to 2 Co of the surface; its sort is unchecked against measurements", "r²SCAN": 443.6, "RPBE": 443.61, "PBEsol": 443.6}, {"member": "bare Cu(111)", "note": "3d5/2 of In in C2H6In, bonded to 2 C, and to 3 Cu of the surface; its sort is unchecked against measurements", "r²SCAN": 443.67, "RPBE": 443.72, "PBEsol": 443.71}, {"member": "bare Ir(111)", "note": "3d5/2 of In in C2H6In, bonded to 2 C, and to 3 Ir of the surface; its sort is unchecked against measurements", "r²SCAN": 443.4, "RPBE": 443.44, "PBEsol": 443.44}, {"member": "bare Mo(110)", "note": "3d5/2 of In in C2H6In, bonded to 2 C, and to 4 Mo of the surface; its own record has a doubt; its sort is unchecked against measurements", "r²SCAN": 443.75, "RPBE": 443.77, "PBEsol": 443.77}, {"member": "bare Pt(111)", "note": "3d5/2 of In in C2H6In, bonded to 2 C, and to 3 Pt of the surface; its own record has a doubt; its sort is unchecked against measurements", "r²SCAN": 443.32, "RPBE": 443.37, "PBEsol": 443.35}, {"member": "bare Rh(111)", "note": "3d5/2 of In in C2H6In, bonded to 2 C, and to 3 Rh of the surface; its sort is unchecked against measurements", "r²SCAN": 443.32, "RPBE": 443.36, "PBEsol": 443.35}, {"member": "bare Ru(0001)", "note": "3d5/2 of In in C2H6In, bonded to 2 C, and to 3 Ru of the surface; its sort is unchecked against measurements", "r²SCAN": 443.42, "RPBE": 443.46, "PBEsol": 443.46}, {"member": "bare TiN(100)", "note": "3d5/2 of In in C2H6In, bonded to 2 C, and to N of the surface; its sort is unchecked against measurements", "r²SCAN": 443.96, "RPBE": 443.9, "PBEsol": 443.89}, {"member": "bare W(110)", "note": "3d5/2 of In in C2H6In, bonded to 2 C, and to 4 W of the surface; its own record has a doubt; its sort is unchecked against measurements", "r²SCAN": 443.42, "RPBE": 443.48, "PBEsol": 443.5}], "agreement": {"margin": 0.1, "all methods": {"on_each_member's_sign": {"agree": 12, "disagree": 0}, "on_each_pair's_order": {"agree": 49, "disagree": 0, "too_close_to_tell": 17}}, "RPBE against r²SCAN": {"on_each_member's_sign": {"agree": 12, "disagree": 0}, "on_each_pair's_order": {"agree": 51, "disagree": 0, "too_close_to_tell": 15}, "mean_difference": 0.0192, "mean_absolute_difference_as_percent_of_the_mean_size": 0.0, "mean_absolute_difference_in_changes_between_members_as_percent_of_their_mean_size": 8.1}, "PBEsol against r²SCAN": {"on_each_member's_sign": {"agree": 12, "disagree": 0}, "on_each_pair's_order": {"agree": 49, "disagree": 0, "too_close_to_tell": 17}, "mean_difference": 0.00583, "mean_absolute_difference_as_percent_of_the_mean_size": 0.0, "mean_absolute_difference_in_changes_between_members_as_percent_of_their_mean_size": 11.4}}}, {"quantity": "C 1s binding energy from the Fermi level, in eV", "methods_and_checks": ["Plane-wave PAW DFT in VASP 6.6.1, as the difference of total energies with and without a core hole, corrected on a surface for the hole's periodic images. Each functional takes the same structure, which r²SCAN+rVV10 in our DFT code relaxed, mostly from a learned potential's proposal. Each element's binding energies are tied to one measured line, so the functionals' agreement on their size shows little, and it's their changes between members that test them. The runs have a frozen core, and on our test molecules r²SCAN's 2p shifts of Al, Si, P and S were on average 6 to 7% larger than all-electron PySCF's, by up to 0.6 eV, and some metals' were off by as large a share or more. A small shift whose initial- and final-state parts nearly cancel can be off by a larger one. A member with unlike atoms of an element gives the sort that its note names. Unless the quantity names an element, that atom can be of another element from one member to the next, as the one that binds comes first. Outside metals each face has its own zero, its vacuum level, so a change of binding energy between faces includes that of their potentials, and spectra wouldn't show it as it stands. Members can differ in their site and coverage, and their own records have the known errors."], "members": [{"member": "Mo(110), with half a layer of O in threefold hollows (2×1)", "note": "1s of C in CH3, bonded to 3 H, and to 3 Mo of the surface; its sort is unchecked against measurements", "r²SCAN": 283.8, "RPBE": 283.89, "PBEsol": 283.94}, {"member": "Ru(0001), with a quarter layer of O in hcp hollows (2×2)", "note": "1s of C in CH3, bonded to 3 H, and to Ru of the surface; its sort is unchecked against measurements", "r²SCAN": 282.46, "RPBE": 282.58, "PBEsol": 282.59}, {"member": "W(110), with half a layer of O in threefold hollows (2×1)", "note": "1s of C in CH3, bonded to 3 H, and to 3 W of the surface; its sort is unchecked against measurements", "r²SCAN": 283.93, "RPBE": 284.02, "PBEsol": 284.07}, {"member": "bare Co(0001)", "note": "1s of C in CH3, bonded to 3 H, and to 3 Co of the surface; its sort is unchecked against measurements", "r²SCAN": 283.74, "RPBE": 283.86, "PBEsol": 283.91}, {"member": "bare Cu(111)", "note": "1s of C in CH3, bonded to 3 H, and to 3 Cu of the surface; its sort is unchecked against measurements", "r²SCAN": 283.59, "RPBE": 283.7, "PBEsol": 283.74}, {"member": "bare Ir(111)", "note": "1s of C in CH3, bonded to 3 H, and to Ir of the surface; its sort is unchecked against measurements", "r²SCAN": 282.8, "RPBE": 282.91, "PBEsol": 282.92}, {"member": "bare Mo(110)", "note": "1s of C in CH3, bonded to 3 H, and to 3 Mo of the surface; its own record has a doubt; its sort is unchecked against measurements", "r²SCAN": 284.2, "RPBE": 284.25, "PBEsol": 284.31}, {"member": "bare Pt(111)", "note": "1s of C in CH3, bonded to 3 H, and to Pt of the surface; its own record has a doubt; its sort is unchecked against measurements", "r²SCAN": 283.01, "RPBE": 283.09, "PBEsol": 283.07}, {"member": "bare Rh(111)", "note": "1s of C in CH3, bonded to 3 H, and to 3 Rh of the surface; its sort is unchecked against measurements", "r²SCAN": 283.98, "RPBE": 284.06, "PBEsol": 284.11}, {"member": "bare Ru(0001)", "note": "1s of C in CH3, bonded to 3 H, and to 3 Ru of the surface; its sort is unchecked against measurements", "r²SCAN": 284.11, "RPBE": 284.19, "PBEsol": 284.24}, {"member": "bare TiN(100)", "note": "1s of C in CH3, bonded to 3 H, and to Ti of the surface; its sort is unchecked against measurements", "r²SCAN": 282.96, "RPBE": 282.95, "PBEsol": 282.95}, {"member": "bare W(110)", "note": "1s of C in CH3, bonded to 3 H, and to 3 W of the surface; its own record has a doubt; its sort is unchecked against measurements", "r²SCAN": 284.45, "RPBE": 284.51, "PBEsol": 284.56}], "agreement": {"margin": 0.1, "all methods": {"on_each_member's_sign": {"agree": 12, "disagree": 0}, "on_each_pair's_order": {"agree": 61, "disagree": 0, "too_close_to_tell": 5}}, "RPBE against r²SCAN": {"on_each_member's_sign": {"agree": 12, "disagree": 0}, "on_each_pair's_order": {"agree": 61, "disagree": 0, "too_close_to_tell": 5}, "mean_difference": 0.0817, "mean_absolute_difference_as_percent_of_the_mean_size": 0.0, "mean_absolute_difference_in_changes_between_members_as_percent_of_their_mean_size": 5.4}, "PBEsol against r²SCAN": {"on_each_member's_sign": {"agree": 12, "disagree": 0}, "on_each_pair's_order": {"agree": 61, "disagree": 0, "too_close_to_tell": 5}, "mean_difference": 0.115, "mean_absolute_difference_as_percent_of_the_mean_size": 0.0, "mean_absolute_difference_in_changes_between_members_as_percent_of_their_mean_size": 6.6}}}, {"quantity": "shift from the substrate's own line, of a surface atom that the species has changed, in eV", "methods_and_checks": ["Plane-wave PAW DFT in VASP 6.6.1, as the difference of total energies with and without a core hole, corrected on a surface for the hole's periodic images. Each functional takes the same structure, which r²SCAN+rVV10 in our DFT code relaxed, mostly from a learned potential's proposal. Each element's binding energies are tied to one measured line, so the functionals' agreement on their size shows little, and it's their changes between members that test them. The runs have a frozen core, and on our test molecules r²SCAN's 2p shifts of Al, Si, P and S were on average 6 to 7% larger than all-electron PySCF's, by up to 0.6 eV, and some metals' were off by as large a share or more. A small shift whose initial- and final-state parts nearly cancel can be off by a larger one. A member with unlike atoms of an element gives the sort that its note names. Unless the quantity names an element, that atom can be of another element from one member to the next, as the one that binds comes first. Outside metals each face has its own zero, its vacuum level, so a change of binding energy between faces includes that of their potentials, and spectra wouldn't show it as it stands. Members can differ in their site and coverage, and their own records have the known errors."], "members": [{"member": "Mo(110), with half a layer of O in threefold hollows (2×1)", "note": "3d5/2 of surface Mo bonded to O and 10 Mo, and to C of the species; its sort is unchecked against measurements", "r²SCAN": 0.21, "RPBE": 0.16, "PBEsol": 0.17}, {"member": "Ru(0001), with a quarter layer of O in hcp hollows (2×2)", "note": "3d5/2 of surface Ru bonded to 9 Ru, and to C of the species; its sort is unchecked against measurements", "r²SCAN": -0.39, "RPBE": -0.36, "PBEsol": -0.36}, {"member": "W(110), with half a layer of O in threefold hollows (2×1)", "note": "4f7/2 of surface W bonded to O and 10 W, and to C of the species; its sort is unchecked against measurements", "r²SCAN": 0.22, "RPBE": 0.19, "PBEsol": 0.18}, {"member": "bare Co(0001)", "note": "2p3/2 of surface Co bonded to 9 Co, and to C of the species; its own record has a doubt; its sort is unchecked against measurements", "r²SCAN": -0.06, "RPBE": -0.13, "PBEsol": -0.14}, {"member": "bare Cu(111)", "note": "2p3/2 of surface Cu bonded to 9 Cu, and to C of the species; its sort is unchecked against measurements", "r²SCAN": -0.18, "RPBE": -0.17, "PBEsol": -0.16}, {"member": "bare Ge(100), with buckled dimers (p(2×2))", "note": "3d5/2 of surface Ge bonded to 3 Ge, and to C of the species; its sort is unchecked against measurements", "r²SCAN": 0.06, "HSE06": 0.08, "PBEsol": 0.05}, {"member": "bare InAs(110)", "note": "3d5/2 of surface In bonded to 3 As, and to C of the species; its sort is unchecked against measurements", "r²SCAN": -0.34, "HSE06": -0.35, "PBEsol": -0.29}, {"member": "bare InP(110)", "note": "3d5/2 of surface In bonded to 3 P, and to C of the species; its own record has a doubt; its sort is unchecked against measurements", "r²SCAN": -0.39, "HSE06": -0.39, "PBEsol": -0.34}, {"member": "bare Ir(111)", "note": "4f7/2 of surface Ir bonded to 9 Ir, and to C of the species; its sort is unchecked against measurements", "RPBE": -0.31, "PBEsol": -0.31}, {"member": "bare Mo(110)", "note": "3d5/2 of surface Mo bonded to H and 10 Mo, and to C and In of the species; its own record has a doubt; its sort is unchecked against measurements", "r²SCAN": 0.12, "RPBE": 0.07, "PBEsol": 0.07}, {"member": "bare Pt(111)", "note": "4f7/2 of surface Pt bonded to 9 Pt, and to C of the species; its own record has a doubt; its sort is unchecked against measurements", "r²SCAN": 0.48, "RPBE": 0.39, "PBEsol": 0.35}, {"member": "bare Rh(111)", "note": "3d5/2 of surface Rh bonded to 9 Rh, and to C of the species; its sort is unchecked against measurements", "r²SCAN": -0.28, "RPBE": -0.29, "PBEsol": -0.28}, {"member": "bare Ru(0001)", "note": "3d5/2 of surface Ru bonded to 9 Ru, and to C of the species; its sort is unchecked against measurements", "r²SCAN": -0.21, "RPBE": -0.21, "PBEsol": -0.18}, {"member": "bare TiN(100)", "note": "2p3/2 of surface Ti bonded to 5 N, and to C of the species; its sort is unchecked against measurements", "r²SCAN": 0.3, "RPBE": 0.24, "PBEsol": 0.24}, {"member": "bare W(110)", "note": "4f7/2 of surface W bonded to 10 W, and to C and In of the species; its own record has a doubt; its sort is unchecked against measurements", "r²SCAN": -0.14, "RPBE": -0.14, "PBEsol": -0.13}, {"member": "bare rutile TiO₂(110)", "note": "2p3/2 of surface Ti bonded to 5 O, and to C of the species; its own record has a doubt; its sort is unchecked against measurements. Its energy was slow to settle, probably as electrons drifted into a level that the hole pulls down, so every functional's value may include some or all of that transfer.", "HSE06": -0.57, "PBEsol": -0.26}, {"member": "bare wurtzite ZnO(10-10)", "note": "2p3/2 of surface Zn bonded to 3 O, and to C of the species; its sort is unchecked against measurements", "r²SCAN": -0.27, "HSE06": -0.36, "PBEsol": -0.22}]}, {"quantity": "In 3d5/2 binding energy from the clean face's vacuum level, in eV", "methods_and_checks": ["Plane-wave PAW DFT in VASP 6.6.1, as the difference of total energies with and without a core hole, corrected on a surface for the hole's periodic images. Each functional takes the same structure, which r²SCAN+rVV10 in our DFT code relaxed, mostly from a learned potential's proposal. Each element's binding energies are tied to one measured line, so the functionals' agreement on their size shows little, and it's their changes between members that test them. The runs have a frozen core, and on our test molecules r²SCAN's 2p shifts of Al, Si, P and S were on average 6 to 7% larger than all-electron PySCF's, by up to 0.6 eV, and some metals' were off by as large a share or more. A small shift whose initial- and final-state parts nearly cancel can be off by a larger one. A member with unlike atoms of an element gives the sort that its note names. Unless the quantity names an element, that atom can be of another element from one member to the next, as the one that binds comes first. Outside metals each face has its own zero, its vacuum level, so a change of binding energy between faces includes that of their potentials, and spectra wouldn't show it as it stands. Members can differ in their site and coverage, and their own records have the known errors."], "members": [{"member": "bare Ge(100), with buckled dimers (p(2×2))", "note": "3d5/2 of In in C2H6In, bonded to 2 C, and to 2 Ge of the surface; its sort is unchecked against measurements", "r²SCAN": 448.6, "HSE06": 448.54, "PBEsol": 448.56}, {"member": "bare InAs(110)", "note": "3d5/2 of In in C2H6In, bonded to 2 C, and to As of the surface; its sort is unchecked against measurements", "r²SCAN": 449.63, "HSE06": 449.61, "PBEsol": 449.49}, {"member": "bare InP(110)", "note": "3d5/2 of In in C2H6In, bonded to 2 C, and to 2 P of the surface; its own record has a doubt; its sort is unchecked against measurements", "r²SCAN": 449.36, "HSE06": 449.33, "PBEsol": 449.27}, {"member": "bare rutile TiO₂(110)", "note": "3d5/2 of In in C2H6In, bonded to 2 C, and to 2 O of the surface; its sort is unchecked against measurements", "r²SCAN": 450.59, "HSE06": 450.64, "PBEsol": 450.5}, {"member": "bare wurtzite ZnO(10-10)", "note": "3d5/2 of In in C2H6In, bonded to 2 C, and to 2 O of the surface; its sort is unchecked against measurements", "r²SCAN": 449.97, "HSE06": 449.96, "PBEsol": 449.88}], "agreement": {"margin": 0.1, "all methods": {"on_each_member's_sign": {"agree": 5, "disagree": 0}, "on_each_pair's_order": {"agree": 10, "disagree": 0}}, "HSE06 against r²SCAN": {"on_each_member's_sign": {"agree": 5, "disagree": 0}, "on_each_pair's_order": {"agree": 10, "disagree": 0}, "mean_difference": -0.014, "mean_absolute_difference_as_percent_of_the_mean_size": 0.0, "mean_absolute_difference_in_changes_between_members_as_percent_of_their_mean_size": 5.2}, "PBEsol against r²SCAN": {"on_each_member's_sign": {"agree": 5, "disagree": 0}, "on_each_pair's_order": {"agree": 10, "disagree": 0}, "mean_difference": -0.09, "mean_absolute_difference_as_percent_of_the_mean_size": 0.0, "mean_absolute_difference_in_changes_between_members_as_percent_of_their_mean_size": 4.4}}}, {"quantity": "C 1s binding energy from the clean face's vacuum level, in eV", "methods_and_checks": ["Plane-wave PAW DFT in VASP 6.6.1, as the difference of total energies with and without a core hole, corrected on a surface for the hole's periodic images. Each functional takes the same structure, which r²SCAN+rVV10 in our DFT code relaxed, mostly from a learned potential's proposal. Each element's binding energies are tied to one measured line, so the functionals' agreement on their size shows little, and it's their changes between members that test them. The runs have a frozen core, and on our test molecules r²SCAN's 2p shifts of Al, Si, P and S were on average 6 to 7% larger than all-electron PySCF's, by up to 0.6 eV, and some metals' were off by as large a share or more. A small shift whose initial- and final-state parts nearly cancel can be off by a larger one. A member with unlike atoms of an element gives the sort that its note names. Unless the quantity names an element, that atom can be of another element from one member to the next, as the one that binds comes first. Outside metals each face has its own zero, its vacuum level, so a change of binding energy between faces includes that of their potentials, and spectra wouldn't show it as it stands. Members can differ in their site and coverage, and their own records have the known errors."], "members": [{"member": "bare Ge(100), with buckled dimers (p(2×2))", "note": "1s of C in CH3, bonded to 3 H, and to Ge of the surface; its sort is unchecked against measurements", "r²SCAN": 288.61, "HSE06": 288.59, "PBEsol": 288.61}, {"member": "bare InAs(110)", "note": "1s of C in CH3, bonded to 3 H, and to In of the surface; its sort is unchecked against measurements", "r²SCAN": 287.77, "HSE06": 287.76, "PBEsol": 287.87}, {"member": "bare InP(110)", "note": "1s of C in CH3, bonded to 3 H, and to In of the surface; its own record has a doubt; its sort is unchecked against measurements", "r²SCAN": 287.83, "HSE06": 287.82, "PBEsol": 287.94}, {"member": "bare rutile TiO₂(110)", "note": "1s of C in CH3, bonded to 3 H, and to Ti of the surface; its sort is unchecked against measurements", "r²SCAN": 288.54, "HSE06": 288.68, "PBEsol": 288.53}, {"member": "bare wurtzite ZnO(10-10)", "note": "1s of C in CH3, bonded to 3 H, and to Zn of the surface; its sort is unchecked against measurements", "r²SCAN": 287.86, "HSE06": 287.81, "PBEsol": 288.0}], "agreement": {"margin": 0.1, "all methods": {"on_each_member's_sign": {"agree": 5, "disagree": 0}, "on_each_pair's_order": {"agree": 6, "disagree": 0, "too_close_to_tell": 4}}, "HSE06 against r²SCAN": {"on_each_member's_sign": {"agree": 5, "disagree": 0}, "on_each_pair's_order": {"agree": 6, "disagree": 0, "too_close_to_tell": 4}, "mean_difference": 0.01, "mean_absolute_difference_as_percent_of_the_mean_size": 0.0, "mean_absolute_difference_in_changes_between_members_as_percent_of_their_mean_size": 16.3}, "PBEsol against r²SCAN": {"on_each_member's_sign": {"agree": 5, "disagree": 0}, "on_each_pair's_order": {"agree": 6, "disagree": 0, "too_close_to_tell": 4}, "mean_difference": 0.068, "mean_absolute_difference_as_percent_of_the_mean_size": 0.0, "mean_absolute_difference_in_changes_between_members_as_percent_of_their_mean_size": 17.2}}}]}